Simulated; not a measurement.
{"formula": "AlSe", "space_group": "C2/m", "property": "orbital make-up of the electronic states", "method": {"name": "r²SCAN+rVV10, with Löwdin's projections of the states", "program": "our DFT code", "known_error": "In our tests on 61 crystals, our DFT code and VASP agreed within 0.05 eV on a centre and 1 point on a share nine times in ten, but another choice of orbitals often changes a share by 10 to 60% of itself, and typically moves a centre by 0.1 eV, or by 0.3 for an early metal's d and 0.7 for a metal's p."}, "notes": ["Our DFT code projects the states on free atoms' orbitals, made orthogonal by Löwdin's method, and our own script averages over energy, so counts and shares are approximate.", "A shell's centre is the mean energy of the middle 80% of its filled states, over all its element's atoms, and its marks are the means around their 10% and 90% points. Its count includes its share of the bonds, so a formally empty shell has one too.", "Energies are from the valence-band top, and states are counted down to −17 eV. A shell may have gaps between its marks, so its centre is a mean and needn't be a level. Weight in a distant band can pull a mark far out, and the centre too.", "The shares of the highest filled and the lowest empty state are means over any states that are degenerate with them. Those within 0.3 eV can differ, since a flatter band nearby can outweigh that state.", "The rest of the states lies in shells that aren't named, such as most elements' outer s, or in no orbital, as between the atoms.", "These states are calculated without spin–orbit coupling, which would split Se 4p.", "The remaining notes are on the crystal's structure and ground state.", "The gap in r²SCAN+rVV10 is typically 20 to 30% too narrow, by our tests."], "caution": "The crystal's structure or ground state is in some doubt; see the notes after the results.", "values": {"filled_shells": {"Al 3p": {"electrons_per_atom": 1.8, "centre_eV": null, "lower_mark_eV": null, "upper_mark_eV": -0.9}, "Se 4p": {"electrons_per_atom": 4.5, "centre_eV": -3.33, "lower_mark_eV": -5.8, "upper_mark_eV": -1.5}}, "shares_within_0.3_eV_of_the_valence_band_top_percent": {"Se 4p": 48, "Al 3p": 30, "the rest": 23}, "shares_within_0.3_eV_of_the_conduction_band_bottom_percent": {"Al 3p": 54, "Se 4p": 21, "the rest": 26}, "shares_of_the_highest_filled_state_percent": {"Se 4p": 48, "Al 3p": 28, "the rest": 24}, "shares_of_the_lowest_empty_state_percent": {"Al 3p": 57, "Se 4p": 16, "the rest": 27}}, "structure": {"cell": {"a": 16.865, "b": 3.759, "c": 9.94, "beta": 106.15}, "sites": [["Al", "4i", 0.0703, 0, 0.0925], ["Al", "4i", 0.2467, 0, 0.6993], ["Al", "4i", 0.3567, 0, 0.5701], ["Se", "4i", 0.0515, 0, 0.3307], ["Se", "4i", 0.3485, 0, 0.3206], ["Se", "4i", 0.3411, 0, 0.9363]], "relaxed_in": "r²SCAN+rVV10", "starting_structure": "a calculated one from the Alexandria database"}, "ground_state": {"method": "r²SCAN+rVV10", "program": "our DFT code", "energy_above_hull_meV_per_atom": 33, "magnetic_order": "none"}, "notes_on_the_results": {"notes": ["Part of Al 3p lies far down, among the s bands, which pull its lower mark down to −13.6 eV, and can pull its centre too, which comes out at −4.69 eV, so neither is given as a value.", "The remaining notes are on the crystal's structure and ground state.", "Another structure of this formula, one built by analogy with a form of GaSe, in space group R3m, lies 21 meV per atom below the crystal."]}, "run_times": {"this_property": ["Our DFT code, r²SCAN+rVV10 single point with density of states (12 atoms, 147 k-points, 1,350-point k-mesh for the density of states): 42 s on 16 vCPUs (AMD EPYC)."]}}